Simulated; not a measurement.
{"formula": "CaCrPa2O8", "space_group": "Cmmm", "property": "effective masses", "method": {"name": "r²SCAN without spin–orbit coupling or phonons, as the bare bands' conductivity masses, averaged over each edge's carriers at 300 K", "program": "The DFT code and BoltzTraP2 26.3.1"}, "notes": ["A carrier's mass is the harmonic mean over directions.", "The distance to the next band is the least at one k-point, among the states within 0.1 eV of the edge.", "The moments are held in their order, which a real crystal may have lost at 300 K. Another order, even of nearly the same energy, can halve or double a heavy mass.", "Values are capped at 50 mₑ. A heavier mass is only rough, and the interpolation's noise can make it far too light.", "In reality an actinide's 5f bands are much changed by spin–orbit coupling and by correlation, which are left out, so the figures for any edge that is made of them are only a rough guide.", "The remaining notes are on the crystal's structure and ground state.", "Few compounds of Pa have been made, so a missing competing phase is likelier than usual.", "r²SCAN can choose the wrong magnetic order, or give one to a crystal that really has none."], "caution": "Some of these results are doubtful; see the notes after them.", "structure": {"cell": {"a": 6.807, "b": 6.914, "c": 6.959}, "sites": [["Ca", "2a", 0, 0, 0], ["Cr", "2d", 0, 0, 0.5], ["Pa", "4l", 0, 0.5, 0.2568], ["O", "4i", 0, 0.3193, 0], ["O", "4j", 0, 0.2939, 0.5], ["O", "8o", 0.188, 0, 0.2954]], "relaxed_in": "r²SCAN", "starting_structure": "a calculated one from the Alexandria database"}, "values": {"electron_mass_mₑ": 5.7, "electron_masses_by_direction_mₑ": {"along a": 2.0, "along c": "over 50", "along b": "over 50"}, "electron_density_of_states_mass_mₑ": 7.3, "effective_density_of_conduction_states_at_300_K_per_cm3": 5e+20, "distance_to_the_next_conduction_band_of_its_spin_eV": 1.35, "hole_mass_mₑ": 14, "hole_masses_by_direction_mₑ": {"along a": 6.5, "along b": 25, "along c": 36}, "hole_density_of_states_mass_mₑ": 17, "effective_density_of_valence_states_at_300_K_per_cm3": 1.7e+21, "distance_to_the_next_valence_band_of_its_spin_eV": 0.0}, "ground_state": {"method": "r²SCAN", "program": "dft", "energy_above_hull_meV_per_atom": 212, "magnetic_order": "antiferromagnetic"}, "notes_on_the_results": {"notes": ["Electrons: 2.02 mₑ along a, 54 along c and 68 along b, with a harmonic mean of 5.69. Their density-of-states mass, with all bands and valleys, is 7.31 mₑ. At the edge's own wavevector, the next band of its spin lies 1.40 eV higher. Among the states within 0.1 eV of the edge, that vertical distance falls to about 1.35 eV.", "Two bands of one spin meet at the valence top, to within 5 meV.", "The gap of these bands, 0.71 eV, is well under HSE06's, 2.24, but HSE06 can overstate the gaps of such compounds, so either may be the nearer.", "The magnetic cell is twice as large as the crystal's primitive cell. That folds the bands, so the next band can be the same one, brought from another wavevector.", "The remaining notes are on the crystal's structure and ground state.", "Without a U, the gap in r²SCAN of a compound with moments on an open d shell can be several times too narrow."], "on_the_method": {"known_error": "We have no test on magnets or on bands as narrow as its electrons' and holes', whose masses depend strongly on the functional, and whose real carriers often hop as small polarons."}}, "run_times": {"this_property": ["r²SCAN single point with band energies, 6 runs (24 atoms, 128 k-points, spin-polarised): from 25 s (bands at 1 k-point) to 1.7 min (bands at 320 k-points) on 16 vCPUs (Intel Xeon), summing to 6.3 min.", "BoltzTraP2, band interpolation and Boltzmann transport (24 atoms, 12 bands, 183 irreducible k-points): 5 s on 4 vCPUs (Intel Xeon).", "Together these used 1.7 vCPU-hours."]}}